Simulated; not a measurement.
{"formula": "Mg2NiPd", "space_group": "P4/mmm", "property": "magnetic moments under pressure", "method": {"name": "r²SCAN, from cells of slightly less and more volume with the shape and atoms relaxed, at 0 K", "program": "dft", "known_error": "In our tests of r²SCAN on three strongly magnetic metals, the net moment's fall with pressure was within 12% of the measured one in two of them, but three times too small in YFe₂, and in 29 crystals whose d ln m/d ln V was 1 or more, another meta-GGA found no magnetic order in half, and typically differed by a factor of two in the rest."}, "caution": "The crystal's structure or ground state is in some doubt; see the notes after the results.", "values": {"log_moment_slope_with_log_volume": 2.54, "hydrostatic_bulk_modulus_GPa": 98.6}, "structure": {"cell": {"a": 3.087, "c": 6.191}, "sites": [["Mg", "2g", 0, 0, 0.2403], ["Ni", "1c", 0.5, 0.5, 0], ["Pd", "1d", 0.5, 0.5, 0.5]], "relaxed_in": "r²SCAN", "starting_structure": "a calculated one from the Alexandria database"}, "ground_state": {"method": "r²SCAN", "program": "dft", "energy_above_hull_meV_per_atom": 44, "magnetic_order": "ferromagnetic", "kind_of_order_is_decided_in_this_method": false}, "notes_on_the_results": {"notes": ["With 2% less and more volume (steps of 0.02 in ln V), and the shape and atoms relaxed, in the same magnetic order, the pressure changes by +2.06 and −1.89 GPa, which is a bulk modulus of 98.6 GPa. Each 1% of volume changes a by 0.38% and c by 0.25%.", "The integral of the spin density's size, which is 0.14 μB per atom, changes by −5.28% when squeezed and by +4.86% when stretched, so d ln m/d ln V is 2.54. The net moment changes by −0.010 and +0.008 μB per formula unit.", "The remaining notes are on the crystal's structure and ground state.", "The magnetic order is undecided, since the lowest states are too close to rank with confidence. DFT often gives a metal weak moments that the real one lacks, so this one's may not be real."]}, "run_times": {"this_property": ["r²SCAN relaxation in a fixed cell, 7 runs (4 atoms, 3,584 k-points, spin-polarised): from 14 s (1 step) to 33 s (3 steps) on 16 vCPUs, summing to 2.4 min."]}}